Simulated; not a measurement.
{"formula": "AgVS2", "space_group": "P-6m2", "property": "electric field gradients and quadrupole couplings", "method": {"name": "r²SCAN", "program": "dft", "known_error": "In our tests on 74 crystals, none a known magnet or with a U, 83 quadrupole couplings lay typically 10% from the measured ones, but small ones can be far off, and in four salts with nearly degenerate d orbitals Fe's Mössbauer splittings were mostly 1.6 to 3 times too large."}, "notes": ["The gradients are for atoms at rest. Vzz is the tensor's principal value of largest size. A coupling is the size of eQVzz/h, for the isotope's tabulated quadrupole moment Q (Stone, IAEA, INDC(NDS)-0833, 2021).", "The gradients are those of the magnetic state, whose order, uneven filling of the orbitals or slight distortion can give a site a gradient or an asymmetry that the structure's symmetry forbids. Where it makes a site's atoms differ, the largest is given. An NQR line leaves out the hyperfine field of that order, which would split it.", "The remaining notes are on the crystal's structure and ground state.", "A non-collinear magnetic order, of which none was calculated, may be lower.", "r²SCAN can choose the wrong magnetic order, or give one to a crystal that really has none."], "caution": "The crystal's structure or ground state is in some doubt; see the notes after the results.", "structure": {"cell": {"a": 3.246, "c": 7.658}, "sites": [["Ag", "1a", 0, 0, 0], ["V", "1d", "1/3", "2/3", 0.5], ["S", "2g", 0, 0, 0.3129]], "relaxed_in": "r²SCAN", "starting_structure": "a calculated one from the Alexandria database"}, "values": {"sites": {"Ag": {"Vzz_1e21_V_per_m2": -18.5, "asymmetry": 0.0}, "V": {"Vzz_1e21_V_per_m2": -3.78, "asymmetry": 0.6, "Vzz_axis": "along c", "isotope": "51V", "quadrupole_coupling_size_MHz": 4.75, "highest_NQR_line_MHz": 0.978}, "S": {"Vzz_1e21_V_per_m2": 3.31, "asymmetry": 0.13, "isotope": "33S", "quadrupole_coupling_size_MHz": 5.56, "highest_NQR_line_MHz": 2.79}}}, "ground_state": {"method": "r²SCAN", "program": "dft", "energy_above_hull_meV_per_atom": 6, "magnetic_order": "antiferromagnetic"}, "notes_on_the_results": {"notes": ["By Löwdin's projections, V's d orbitals hold 3.91 electrons, and dxy + dx²−y² − (dxz + dyz)/2 − dz² is −0.06, with z along the axis of Vzz. These counts move charge from anions to cations, so they compare only between sites with like neighbours, and to about 0.03 electron. A positive imbalance makes Vzz more positive, but uneven p orbitals, which aren't counted, often outweigh it.", "The remaining notes are on the crystal's structure and ground state.", "In its magnetic order, a distortion strains the crystal by up to 0.4% and shifts atoms by up to 0.02 Å, which is averaged out in the structure that is given.", "Calculated moments can open a gap as narrow as this crystal's in one that is really a metal, as r²SCAN's do in TaSe₂, though a real gap may also be wider."]}, "run_times": {"this_property": ["r²SCAN single point with electric field gradients (8 atoms, 288 k-points, spin-polarised): 71 s on 4 vCPUs (AMD EPYC).", "r²SCAN single point (8 atoms, 288 k-points, spin-polarised): 73 s on 4 vCPUs (AMD EPYC).", "Together these used 9.6 vCPU-minutes."]}}